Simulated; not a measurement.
{"formula": "BN", "space_group": "P6_3/mmc", "property": "point defect", "of": {"defect": "Be on B's site"}, "method": {"name": "HSE06 supercell at one k-point, with the atoms relaxed from where r²SCAN+rVV10 left them after a search in PBEsol, and corrected for its size, with r²SCAN+rVV10's changes of energy in a larger supercell of 200 atoms", "program": "VASP 6.6.1, with our DFT code for the band gap and the permittivities, and pydefect 0.10.1 for the correction", "known_error": "Only two deep acceptors' levels were checked, which were 0.06 and 0.13 eV deeper than measured; it binds localised holes less deeply than our study in r²SCAN, by up to 2 eV in the widest gaps; those tests had no larger supercell and no relaxation in the hybrid."}, "notes": ["Charges from +1 to −1 were calculated, in a supercell of 96 atoms whose images lie 9.9 Å apart. There, at one mean-value k-point, away from Γ, VASP relaxed six defect structures with PBEsol, and then, with r²SCAN+rVV10, the best at each charge that the defect held. A relaxation stops, often at its first step in the second functional, once it is predicted to gain under 4 meV more in the first or 8 meV in the second, and that gain is counted. One that runs out of steps may have up to 50 meV left. The size correction (after Kumagai and Oba) uses a static permittivity of 3.2 to 6.3 by axis.", "Only the nearest neighbours are listed, so longer bonds may be left out.", "The remaining notes are on the crystal's structure and ground state.", "The gap in r²SCAN+rVV10 is typically 20 to 30% too narrow, by our tests."], "caution": "Some of these results are doubtful; see the notes after them.", "values": {"host_band_gap_eV": 5.52, "stable_charges": [0, -1], "further_charges_may_be_stable": true, "transition_levels": [{"charges": "0/-1", "above_valence_band_eV": 0.85, "below_conduction_band_eV": 4.67}], "capture_of_a_carrier": {"charge_before": 0, "captures": "electron", "zero_phonon_line_eV": 4.67, "relaxation_energy_eV": 0.31, "mean_phonon_energy_meV": 165, "huang_rhys_factor": 1.9, "classical_barrier_to_nonradiative_capture_eV": 15.15, "emission_peak_if_radiative_eV": 4.36, "emission_width_at_300_K_eV": 0.54}}, "measured": ["Measured on BN (cubic (zincblende), F-43m): defect level above the valence band 0.23 eV (single crystal, for Be, acceptor, activation energy from electrical properties).", "Measured on BN (cubic, F-43m): defect level above the valence band 0.23 eV (single crystal, for Be, 298 to 873 K, acceptor, activation energy from resistance slope, resistance vs temperature).", "Measured on BN (zinc blende, F-43m): defect level above the valence band 0.3 eV (for Be, acceptor, activation energy, electrical measurements).", "Measured on BN (cubic, F-43m): defect level above the valence band 0.23 eV (for Be, acceptor, activation energy)."], "structure": {"cell": {"a": 2.501, "c": 6.526}, "sites": [["B", "2c", "1/3", "2/3", 0.25], ["N", "2d", "1/3", "2/3", 0.75]], "relaxed_in": "r²SCAN+rVV10", "starting_structure": "a measured one from the Crystallography Open Database"}, "ground_state": {"method": "r²SCAN+rVV10", "program": "our DFT code", "energy_above_hull_meV_per_atom": 0, "magnetic_order": "none"}, "notes_on_the_results": {"notes": ["VASP then relaxed the perfect cell and three of the defect's structures in HSE06, on the same lattice but without dispersion forces. The perfect cell's atoms hardly moved. The valence-band top is the perfect cell's highest level, moved by r²SCAN's step from its k-point to the true top, and the gap of 5.5 eV is HSE06's by our DFT code.", "With r²SCAN+rVV10, VASP also relaxed the states that are stable or nearly so in a larger supercell, of 200 atoms whose images lie 12.5 Å apart, and corrected them likewise. That changed their energies by −0.04 eV at 0 and +0.06 eV at −1. HSE06 wasn't run in that cell, and its energies at those charges are given the same changes. A still larger cell might move a level by up to as much again, either way.", "As the Fermi level rises through the gap, the defect's charge goes from 0 to −1. (0/−1) lies 0.85 eV above the valence-band top and 4.67 eV below the conduction-band bottom. No positive state was found to be stable in the gap (but no starting structure put a second hole into the first one's distortion).", "Counting from the valence-band top, the study from r²SCAN+rVV10's energies, in the same gap, has (0/−1) at 1.25 eV. That study's energy at a charge of 0 isn't plain r²SCAN's, whose self-interaction tends to spread a carrier. The trapped hole's energy is taken from its orbital, as calculated in the same structure without that carrier.", "At a charge of −1, it has 3 N at 1.54 Å, where B had 3 N at 1.44 Å. At a charge of 0, with one unpaired electron and 38% of the atoms' spin on one N, it has 3 N at 1.53 to 1.58 Å, where B had 3 N at 1.44 Å.", "The defect's own relaxation in HSE06 gained 0.01 eV at 0 and 0.00 eV at −1. With self-interaction taken out, the study in r²SCAN traps a hole 1.25 eV from the valence-band top, at a charge of 0. Methods can differ by half an eV or more on such a carrier, even on one structure.", "At a charge of 0 the defect can capture an electron from the conduction-band bottom, which frees 4.67 eV. The atoms then move, by 0.3 amu^½ Å in mass-weighted distance, and give 0.31 eV to phonons, so the emission peaks at 4.36 eV. Of that relaxation, 0.12 eV is the correction for the cell's size, mostly for the ions' polarisation beyond it. The motion and its forces are only those within the cell. By the forces that set off that motion, the phonons' mean energy is 165 meV, and so the Huang–Rhys factor is 1.9. That makes the band 0.54 eV wide at half its height in the cold, and 0.54 eV at 300 K. The two states' parabolas cross 15.2 eV up, which is the classical barrier to capture without light. Any error in HSE06's gap passes into these energies. Stiff modes rule the phonons' mean energy, so the Huang–Rhys factor is a lower bound. In our one test, HSE06 put the emission of C in GaN 0.6 eV too low.", "HSE06 often makes so wide a gap too narrow, by a few tenths of an eV or, in the widest, by over 2 eV, so levels may lie further from one edge or both than is given, and one just inside the true gap may be missed."]}, "run_times": {"this_property": ["Our DFT code, r²SCAN single point, 2 runs (4 atoms): 3 s (324 k-points) and 7 s (1,350 k-points) on 4 vCPUs.", "Our DFT code, r²SCAN single point with band energies, 4 runs (4 atoms): from 2 s (720 k-points, bands at 4 k-points) to 4 s (324 k-points, bands at 140 k-points) on 4 vCPUs, summing to 12 s.", "Our DFT code, HSE06 single point with band energies (4 atoms, 192 k-points, bands at 6 k-points): 12 s on 16 vCPUs (AMD EPYC).", "Our DFT code, r²SCAN DFPT Γ-point phonons, permittivity and Born charges with their ground state (4 atoms, 324 k-points, 324-point k-mesh for the density and further k-points of its own for the field's response): 8 s on 4 vCPUs (Intel Xeon 6975P-C).", "pydefect, finite-size charge corrections, 13 runs: 2 to 6 s each on 4 vCPUs (AMD EPYC), summing to 43 s.", "Its runs, timed or not, include those on the perfect crystal, and the semilocal search for the defect's structures."]}}